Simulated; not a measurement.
{"material": "amorphous SiO₂/largely crystalline HfO₂ with an oxide layer of 75% Nb and 25% Mo", "family": "dipole layers between amorphous silica and largely crystalline hafnia", "design": {"dopant": "Mo", "codopant": "Nb", "share": 75}, "added_cations_1e14_per_cm2": {"Mo": 1.81, "Nb": 5.44}, "method": "Learned potentials made this structure. NEP89 quenched the two films, and PET-MAD relaxed them, and then, with every mass set to 25 u, melted the middle of the stack at 5000 K, held it at 3200 K for 4.5 ps, cooled it to 1400 K in 9 ps and then to 100 K, and relaxed it. r²SCAN at 500 eV (PAW, Γ point, dipole correction) then relaxed it for up to 12 steps, towards 0.12 eV/Å. Atoms tagged 0 stayed where the potentials put them, and those tagged 2 moved as one body. The undoped stacks' and crystalline oxides' values were calculated beforehand in the DFT code, with the same PAW files. A threshold shift is the vacuum step of a blank, which is the same stack with a layer of HfO₂, less this stack's.", "check_against_measurements": "This method missed its check: for six elements, differences between mean shifts were 0.32 V off, where 0.25 was allowed and predicting no change gives 0.44. That supports a large change's direction, and not its size. The other quantities are unchecked. No measured shift was compared for Mo. No measured shift was compared for Nb.", "limits": "There is no silicon channel, gate metal or fixed charge, and the layer was put at the interface by hand. The potentials have no explicit long-range electrostatics. PET-MAD's energies favour large dipoles more than r²SCAN's do, so it probably exaggerates differences between layers. The slab's free faces can set its gap. The melt's height is fixed by an assumed volume for each oxide, which the added thickness mostly repeats.", "note": "This is one small glass. Its step scatters from glass to glass by 0.6 to 1.2 V, depending on the layer, so only the mean of many is a prediction. A state's shares are as the DFT code divides it among the atoms, and another division would give other shares.", "zero_of_the_shifts": "The blank only adds HfO₂ to HfO₂, which should shift nothing, yet its vacuum step lies 0.26 ± 0.05 V from that of the stack with no layer, for an unknown cause. So the zero of these shifts is unsure by about that much, and those from the blank were mostly more negative than the measured ones. This layer's mean shift is negative from the blank and positive from the stack with no layer, so the calculation doesn't show which way it moves a threshold.", "threshold_shift_of_all_cells_V": {"mean": -0.178, "standard_error": 0.065, "cells": 124, "mean_from_the_stack_with_no_layer": 0.084}, "r2SCAN": {"vacuum_step_hafnia_less_silica_eV": -1.097, "slab_gap_eV": 2.978, "highest_filled_state_shares": {"O": 0.95, "Si": 0.0, "Hf": 0.03, "Mo": 0.0, "Nb": 0.01}, "lowest_empty_state_shares": {"O": 0.36, "Si": 0.01, "Hf": 0.02, "Mo": 0.27, "Nb": 0.34}, "threshold_shift_V": -0.317, "largest_force_left_eV_per_angstrom": 0.114, "dopants": {"Mo": {"effective_coordination_number": 3.87, "oxygen_bond_angstrom": 1.759, "share_of_its_oxygens_on_Si": 0.12, "share_of_its_oxygens_on_Hf": 0.25}, "Nb": {"effective_coordination_number": 4.52, "oxygen_bond_angstrom": 1.914, "share_of_its_oxygens_on_Si": 0.39, "share_of_its_oxygens_on_Hf": 0.22}}, "Si_O_Si_bridges": 43, "oxygens_on_one_Si": 10, "O_O_bonds": 0}, "structure_from_the_learned_potentials": {"cell_angstrom": [10.5, 10.5, 30.0], "elements": "O O O O O Si Si O Si Si Si O Si Si O O O Si O Si Si O O Si Si Si O O O O O Si O O O O O O O O Si O O O Si O O O O O O O O Si O O O Si Si O Si Si Si O Si O Si O O O O O Hf O O O Hf O Hf O O O O O O O Hf O O O Hf Hf O O O O Hf O O O O O O Hf Hf O Hf O Hf O O Hf O O Hf Hf O O Hf O Hf O Hf O Hf O Hf O O Hf O Hf O O Hf O O O O O O O Hf Hf Mo O O O O O O O Nb O O Nb Nb O O O Nb O O O O O Nb O O Mo O Nb O", "tags": "10101100000011110010110100110001001100111010000101011100101101001011011021122222121211221221222121211111111222211122211221121112221212122121121111111111111111111111111111111", "positions_angstrom": [[8.377, 7.995, 11.029], [6.463, 9.793, 5.238], [7.377, 6.397, 12.831], [7.145, 3.904, 5.619], [7.582, 2.956, 12.12], [9.226, 0.8, 8.935], [5.062, 9.721, 6.076], [4.737, 3.018, 6.162], [2.286, 0.317, 6.156], [1.471, 7.931, 7.425], [6.609, 5.971, 8.512], [3.157, 4.156, 7.892], [7.145, 7.08, 14.298], [9.069, 3.623, 11.929], [1.305, 8.005, 9.052], [5.445, 4.158, 13.251], [5.326, 6.929, 8.137], [5.747, 4.28, 6.354], [2.532, 5.847, 9.767], [3.699, 2.698, 7.352], [9.278, 9.334, 11.259], [5.273, 3.183, 10.808], [3.79, 0.089, 5.52], [5.962, 2.948, 12.256], [8.681, 3.822, 6.187], [6.807, 9.943, 8.506], [9.562, 10.003, 9.824], [1.916, 7.34, 11.701], [4.597, 8.189, 5.967], [6.177, 4.528, 7.905], [0.676, 4.201, 8.531], [4.04, 2.416, 10.07], [8.748, 3.639, 7.807], [8.982, 10.395, 5.299], [10.328, 2.578, 12.185], [6.938, 5.959, 10.099], [1.889, 9.407, 6.868], [8.011, 6.479, 7.791], [9.806, 2.111, 9.652], [7.603, 0.83, 8.835], [2.181, 4.432, 9.13], [4.516, 2.015, 8.571], [5.271, 1.606, 12.895], [9.978, 0.842, 7.516], [9.97, 1.032, 5.9], [5.452, 10.163, 7.616], [8.366, 7.775, 5.476], [2.645, 3.262, 10.149], [2.732, 6.909, 7.173], [0.172, 9.148, 12.012], [0.962, 0.732, 5.292], [3.671, 8.353, 10.023], [3.659, 1.08, 10.858], [2.344, 7.413, 10.162], [9.45, 2.54, 5.54], [2.49, 1.681, 7.03], [5.666, 7.606, 11.563], [7.912, 9.303, 5.817], [4.944, 8.856, 10.883], [6.155, 9.441, 9.913], [9.066, 6.73, 6.531], [7.132, 6.992, 11.348], [4.341, 6.862, 6.828], [4.889, 5.607, 5.922], [3.959, 0.72, 12.408], [9.337, 5.275, 5.849], [9.75, 3.628, 9.088], [4.48, 9.704, 12.201], [0.046, 7.358, 6.861], [2.529, 3.657, 12.865], [9.253, 4.357, 10.475], [7.828, 9.237, 7.451], [9.716, 9.339, 23.222], [9.426, 0.392, 19.129], [1.722, 2.522, 20.412], [0.328, 0.59, 22.942], [7.047, 7.589, 24.312], [5.896, 2.339, 24.752], [4.456, 2.338, 23.232], [3.088, 9.331, 24.694], [9.448, 7.595, 19.145], [0.644, 5.84, 24.758], [6.918, 9.337, 20.858], [5.896, 5.843, 24.752], [4.12, 0.596, 19.064], [9.505, 2.226, 21.031], [7.048, 4.09, 24.318], [3.086, 5.834, 24.706], [0.697, 3.546, 14.831], [0.329, 4.088, 22.945], [9.713, 2.34, 23.224], [0.228, 9.296, 19.578], [3.05, 0.588, 22.747], [5.576, 4.088, 22.936], [3.087, 2.33, 24.711], [2.903, 6.339, 16.543], [9.714, 5.84, 23.22], [4.18, 9.356, 21.004], [0.644, 2.337, 24.762], [2.049, 4.928, 18.715], [5.534, 5.858, 17.366], [9.416, 9.299, 21.124], [0.156, 5.29, 16.733], [2.953, 4.144, 20.576], [5.422, 9.294, 19.276], [1.651, 9.362, 21.02], [5.412, 5.945, 19.368], [5.577, 7.586, 22.926], [4.459, 5.836, 23.231], [3.054, 7.576, 22.746], [8.335, 2.343, 24.69], [2.777, 7.611, 20.663], [9.174, 2.267, 17.484], [4.216, 5.838, 21.106], [1.796, 7.585, 24.331], [1.794, 4.085, 24.338], [8.304, 4.089, 22.733], [4.206, 2.291, 21.064], [5.405, 2.149, 19.243], [8.304, 0.594, 22.732], [7.044, 0.59, 24.315], [7.03, 2.526, 20.4], [2.791, 0.613, 20.583], [8.335, 9.34, 24.682], [0.286, 5.974, 19.437], [4.531, 4.028, 19.196], [8.035, 7.58, 20.586], [3.051, 4.077, 22.754], [0.645, 9.337, 24.759], [4.461, 9.336, 23.224], [10.039, 8.838, 14.538], [1.796, 0.586, 24.333], [1.649, 5.823, 20.944], [0.332, 7.59, 22.937], [8.415, 4.027, 20.673], [5.896, 9.339, 24.745], [8.336, 5.843, 24.684], [9.844, 4.119, 19.24], [8.306, 7.587, 22.73], [6.631, 7.624, 19.135], [9.488, 5.885, 21.103], [5.574, 0.59, 22.93], [8.023, 0.544, 20.556], [0.2, 2.1, 19.055], [7.822, 2.304, 16.423], [1.379, 2.816, 17.484], [5.652, 6.873, 14.876], [7.807, 0.758, 15.45], [4.993, 8.796, 17.199], [10.325, 0.94, 14.325], [3.331, 3.937, 15.543], [2.366, 8.843, 14.175], [0.98, 2.14, 13.606], [6.336, 2.655, 17.353], [9.313, 4.676, 13.125], [9.799, 5.209, 14.878], [1.131, 8.033, 13.319], [1.419, 7.687, 19.106], [7.401, 8.69, 14.288], [7.068, 5.541, 20.446], [4.595, 7.145, 16.474], [4.105, 7.508, 19.176], [8.464, 10.315, 12.327], [8.333, 6.367, 15.189], [6.634, 0.464, 18.998], [3.326, 6.122, 13.712], [1.863, 4.497, 16.865], [8.207, 3.642, 15.381], [0.541, 6.39, 14.252], [3.694, 4.487, 13.849], [1.397, 0.408, 19.046], [8.764, 10.033, 14.179], [2.622, 1.064, 13.289]]}, "structure_after_r2SCAN": {"cell_angstrom": [10.5, 10.5, 30.0], "elements": "O O O O O Si Si O Si Si Si O Si Si O O O Si O Si Si O O Si Si Si O O O O O Si O O O O O O O O Si O O O Si O O O O O O O O Si O O O Si Si O Si Si Si O Si O Si O O O O O Hf O O O Hf O Hf O O O O O O O Hf O O O Hf Hf O O O O Hf O O O O O O Hf Hf O Hf O Hf O O Hf O O Hf Hf O O Hf O Hf O Hf O Hf O Hf O O Hf O Hf O O Hf O O O O O O O Hf Hf Mo O O O O O O O Nb O O Nb Nb O O O Nb O O O O O Nb O O Mo O Nb O", "tags": "10101100000011110010110100110001001100111010000101011100101101001011011021122222121211221221222121211111111222211122211221121112221212122121121111111111111111111111111111111", "positions_angstrom": [[8.434, 7.896, 10.893], [6.463, 9.793, 5.238], [7.641, 6.175, 12.747], [7.145, 3.904, 5.619], [7.802, 2.837, 12.056], [9.28, 0.76, 8.969], [5.062, 9.721, 6.076], [4.737, 3.018, 6.162], [2.286, 0.317, 6.156], [1.471, 7.931, 7.425], [6.609, 5.971, 8.512], [3.157, 4.156, 7.892], [7.458, 6.771, 14.267], [9.295, 3.518, 11.943], [1.355, 8.024, 9.049], [5.728, 4.095, 13.132], [5.326, 6.929, 8.137], [5.747, 4.28, 6.354], [2.487, 5.81, 9.828], [3.699, 2.698, 7.352], [9.199, 9.28, 11.257], [5.409, 3.101, 10.756], [3.79, 0.089, 5.52], [6.184, 2.848, 12.162], [8.681, 3.822, 6.187], [6.807, 9.943, 8.506], [9.698, 9.991, 9.89], [1.722, 7.414, 11.675], [4.597, 8.189, 5.967], [6.177, 4.528, 7.905], [0.676, 4.201, 8.531], [4.103, 2.392, 10.084], [8.748, 3.639, 7.807], [8.982, 10.395, 5.299], [10.582, 2.489, 12.094], [6.965, 5.861, 10.077], [1.889, 9.407, 6.868], [8.011, 6.479, 7.791], [9.816, 2.107, 9.642], [7.649, 0.773, 8.913], [2.186, 4.403, 9.142], [4.516, 2.015, 8.571], [5.479, 1.535, 12.836], [9.978, 0.842, 7.516], [9.97, 1.032, 5.9], [5.452, 10.163, 7.616], [8.366, 7.775, 5.476], [2.701, 3.231, 10.138], [2.732, 6.909, 7.173], [-0.139, 9.024, 12.388], [0.962, 0.732, 5.292], [3.733, 8.201, 10.14], [3.764, 1.046, 10.876], [2.325, 7.385, 10.194], [9.45, 2.54, 5.54], [2.49, 1.681, 7.03], [5.823, 7.506, 11.628], [7.912, 9.303, 5.817], [5.056, 8.716, 10.914], [6.187, 9.322, 9.873], [9.066, 6.73, 6.531], [7.259, 6.856, 11.332], [4.341, 6.862, 6.828], [4.889, 5.607, 5.922], [4.169, 0.641, 12.39], [9.337, 5.275, 5.849], [9.758, 3.627, 9.091], [4.657, 9.629, 12.189], [0.046, 7.358, 6.861], [2.844, 3.471, 12.739], [9.383, 4.349, 10.523], [7.828, 9.237, 7.451], [10.414, 8.607, 23.128], [10.105, -0.316, 19.018], [2.411, 1.817, 20.268], [1.027, -0.143, 22.848], [7.746, 6.856, 24.219], [6.594, 1.607, 24.658], [5.155, 1.605, 23.139], [3.786, 8.598, 24.601], [10.101, 6.889, 19.042], [1.342, 5.107, 24.664], [7.64, 8.63, 20.772], [6.595, 5.11, 24.658], [4.799, -0.098, 19.015], [10.214, 1.496, 20.933], [7.746, 3.357, 24.224], [3.785, 5.101, 24.612], [1.072, 3.319, 14.796], [1.028, 3.355, 22.852], [10.412, 1.607, 23.131], [0.919, 8.588, 19.461], [3.749, -0.145, 22.653], [6.275, 3.355, 22.842], [3.786, 1.597, 24.617], [3.389, 5.839, 16.543], [10.413, 5.107, 23.127], [4.875, 8.581, 20.897], [1.343, 1.604, 24.668], [2.708, 4.214, 18.592], [6.128, 5.183, 17.258], [10.13, 8.579, 21.023], [0.643, 4.856, 16.828], [3.605, 3.448, 20.49], [6.126, 8.619, 19.199], [2.348, 8.648, 20.899], [6.097, 5.197, 19.263], [6.276, 6.853, 22.833], [5.157, 5.103, 23.138], [3.752, 6.843, 22.652], [9.033, 1.61, 24.596], [3.473, 6.883, 20.545], [9.742, 1.544, 17.391], [4.909, 5.153, 21.0], [2.494, 6.852, 24.238], [2.493, 3.352, 24.244], [9.002, 3.357, 22.639], [4.879, 1.568, 21.004], [6.078, 1.452, 19.251], [9.002, -0.139, 22.639], [7.743, -0.143, 24.222], [7.718, 1.805, 20.385], [3.455, -0.092, 20.488], [9.034, 8.607, 24.589], [0.926, 5.275, 19.309], [5.18, 3.311, 19.145], [8.72, 6.861, 20.497], [3.75, 3.344, 22.66], [1.344, 8.604, 24.665], [5.159, 8.603, 23.13], [10.368, 8.658, 14.79], [2.495, -0.147, 24.24], [2.331, 5.098, 20.825], [1.03, 6.857, 22.844], [9.112, 3.301, 20.592], [6.595, 8.607, 24.652], [9.034, 5.111, 24.591], [10.52, 3.387, 19.152], [9.004, 6.855, 22.636], [7.273, 6.903, 19.095], [10.176, 5.166, 21.004], [6.273, -0.143, 22.837], [8.733, -0.165, 20.473], [0.865, 1.389, 18.923], [8.378, 1.856, 16.397], [1.89, 2.214, 17.282], [5.997, 6.51, 14.895], [8.132, 0.468, 15.261], [5.651, 8.269, 17.194], [10.557, 0.762, 14.151], [3.734, 3.564, 15.365], [2.586, 8.661, 14.138], [1.23, 1.969, 13.507], [6.961, 2.132, 17.421], [9.58, 4.455, 13.232], [10.139, 4.936, 14.991], [1.235, 7.866, 13.494], [2.088, 6.964, 19.025], [7.776, 8.365, 14.179], [7.775, 4.786, 20.296], [5.098, 6.577, 16.635], [4.74, 6.727, 18.962], [8.334, 10.239, 12.26], [8.647, 6.078, 15.179], [7.314, -0.215, 18.941], [3.522, 5.951, 13.621], [2.336, 3.94, 16.763], [8.768, 3.345, 15.558], [0.872, 6.147, 14.375], [3.977, 4.333, 13.729], [2.08, -0.287, 18.935], [9.091, 9.738, 14.015], [2.852, 0.902, 13.313]]}, "run_times": ["melt and quench of 2 cells with the learned potential PET-MAD, 64 runs (173 atoms): 2,499 to 8,274 s each on 4 vCPUs (AMD EPYC, Intel Xeon).", "r²SCAN relaxation, 127 runs (173 atoms): 129 to 1,338 s each on 16 vCPUs (AMD EPYC, Intel Xeon).", "HSE06 single point, 4 runs (173 atoms): 445 to 1,099 s each on 16 vCPUs (AMD EPYC, Intel Xeon)."]}